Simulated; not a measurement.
{"formula": "CaNiAl4", "space_group": "Cmcm", "property": "electric field gradients and quadrupole couplings", "method": {"name": "r²SCAN", "program": "our DFT code", "known_error": "In our tests on 74 crystals, 83 quadrupole couplings of various elements lay typically 10% from the measured ones, and within 25% four times in five, though small ones can be far off."}, "notes": ["The gradients are for atoms at rest. Vzz is the tensor's principal value of largest size. A coupling is the size of eQVzz/h, for the isotope's tabulated quadrupole moment Q (Stone, IAEA, INDC(NDS)-0833, 2021). A site's number counts its element's sites in the structure's order.", "The gradient at Ni is less sure than the known error says. In our repeats of gradients over 0.3 × 10²¹ V/m² that passed our other checks, our DFT code's and VASP's sizes differed by over a quarter at 17 of 48 sites of Ni and 12 of 44 of Ir, against 4% of all others."], "caution": "Some of these results are doubtful; see the notes after them.", "values": {"sites": {"Ca": {"Vzz_1e21_V_per_m2": 2.08, "asymmetry": 0.16, "isotope": "43Ca", "quadrupole_coupling_size_MHz": 2.05, "highest_NQR_line_MHz": 0.438}, "Ni": {"Vzz_1e21_V_per_m2": 1.54, "asymmetry": 0.89, "isotope": "61Ni", "quadrupole_coupling_size_MHz": 6.03, "highest_NQR_line_MHz": 3.39}, "Al1": {"Vzz_1e21_V_per_m2": -1.38, "asymmetry": 0.94, "Vzz_axis": "along b (towards a neighbouring Al)", "isotope": "27Al", "quadrupole_coupling_size_MHz": 4.88, "highest_NQR_line_MHz": 1.3}, "Al2": {"Vzz_1e21_V_per_m2": -3.24, "asymmetry": 0.1, "Vzz_axis": "along b (towards a neighbouring Ni)", "isotope": "27Al", "quadrupole_coupling_size_MHz": 11.5, "highest_NQR_line_MHz": 3.44}, "Al3": {"Vzz_1e21_V_per_m2": 2.21, "asymmetry": 0.7, "Vzz_axis": "along b", "isotope": "27Al", "quadrupole_coupling_size_MHz": 7.83, "highest_NQR_line_MHz": 2.18}}}, "structure": {"cell": {"a": 4.058, "b": 15.555, "c": 6.628}, "sites": [["Ca", "4c", 0, 0.3793, 0.25], ["Ni", "4c", 0, 0.7256, 0.25], ["Al", "4a", 0, 0, 0], ["Al", "4c", 0, 0.5775, 0.25], ["Al", "8f", 0, 0.1902, 0.054]], "relaxed_in": "r²SCAN", "starting_structure": "a calculated one from the Open Quantum Materials Database"}, "ground_state": {"method": "r²SCAN", "program": "our DFT code", "energy_above_hull_meV_per_atom": 25, "magnetic_order": "none"}, "notes_on_the_results": {"notes": ["By Löwdin's projections, Al1's p orbital along the axis of Vzz holds 0.78 electrons, and the two across it 0.69 each on average; Al2's p orbital along the axis of Vzz holds 0.83 electrons, and the two across it 0.66 each on average; Al3's p orbital along the axis of Vzz holds 0.71 electrons, and the two across it 0.81 each on average. These counts move charge from anions to cations, so they compare only between sites with like neighbours, and to about 0.03 electron. In our tests an imbalance of under 0.2 electron followed the gradient poorly.", "At Ca and Ni, a coarser mesh of k-points may change the gradient by up to a quarter, or by 0.04 × 10²¹ V/m² where it is small.", "Where the asymmetry is near 1, Vzz's sign and axis say little.", "The remaining notes are on the crystal's structure and ground state.", "Another structure of this formula, one from Alexandria in space group Pmma, lies 21 meV per atom below the crystal."]}, "run_times": {"this_property": ["Our DFT code, r²SCAN single point with electric field gradients, 2 runs (12 atoms): 13 s (480 k-points) and 16 s (960 k-points) on 16 vCPUs (Intel Xeon).", "Our DFT code, r²SCAN single point (12 atoms, 480 k-points): 13 s on 16 vCPUs (Intel Xeon).", "Together these used 11 vCPU-minutes."]}}